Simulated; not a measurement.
{"formula": "AgBr", "space_group": "Fm-3m", "property": "relaxed structure and ground state", "method": {"name": "r²SCANh", "program": "dft", "in_general": "The crystal is relaxed with density functional theory in a plane-wave PAW code, using r²SCANh, a hybrid of r²SCAN with a tenth of exact exchange, with spin. DFT starts from a learned potential's guess (PET-MAD or PET-OMat) where that lies near the starting structure, and from the starting structure too where the guess goes far. A few collinear magnetic orders are tried wherever a moment survives, and the relaxation keeps the starting symmetry unless such an order lowers it. All this is at 0 K, for perfectly ordered crystals, without zero-point energy, spin–orbit coupling, a Hubbard U or long-range dispersion forces. Here r²SCAN relaxes each crystal first and searches its magnetic orders. r²SCANh then relaxes it again on a coarser k-mesh, and its energy is corrected to the usual mesh by the change that r²SCAN shows between the two. That leaves an error of about 2 meV per atom in an insulator, and up to 20 in a metal. Where both functionals give a crystal no moments and a gap of over 0.15 eV, and r²SCAN shows that the coarser mesh displaces its structure, that is corrected in the same way."}, "structure": {"cell": {"a": 5.792}, "sites": [["Ag", "4a", 0, 0, 0], ["Br", "4b", 0.5, 0.5, 0.5]], "relaxed_in": "r²SCANh", "starting_structure": "a measured one from the Crystallography Open Database", "before_relaxation": {"space_group": "Fm-3m", "cell": {"a": 5.772}, "sites": [["Ag", "4a", 0, 0, 0], ["Br", "4b", 0.5, 0.5, 0.5]]}}, "values": {"volume_Å3_per_atom": 24.28, "density_g_per_cm3": 6.42, "formation_energy_eV_per_atom": -0.518, "band_gap_eV": 2.01, "least_direct_gap_eV": 3.85, "magnetic_order": "none"}, "measured": ["Measured at an unlisted temperature: a = 5.772 Å (Hull and Keen, Physical Review B, 1999; COD 9011682). The relaxed volume is 1.0% larger."], "notes_on_the_results": {"notes": ["Relaxed AgBr: space group Fm-3m, 2 atoms in the primitive cell, 24.28 Å³ per atom, 6.42 g/cm³", "Neighbours: Ag has 6 Br at 2.90 Å [AgBr₆ octahedron]. Br has 6 Ag at 2.90 Å.", "Formation energy: −0.518 eV per atom, from fcc Ag (space group Fm-3m) and solid Br₂ (space group Cmce).", "Magnetism: no moments. No lower state with moments came from a search in r²SCAN.", "r²SCAN had relaxed the crystal to 24.20 Å³ per atom.", "Band gap (r²SCANh): 2.01 eV, indirect, from L to Γ. The least direct gap is 3.85 eV, at Γ. On this structure r²SCAN's gap is 1.29 eV, and its least direct gap is 3.19 eV."]}, "run_times": {"this_calculation": ["r²SCAN single point, 7 runs: from 1 s (2 atoms, 128 k-points, light settings) to 2 s (2 atoms, 9×9×9 k-mesh) on 4 vCPUs, summing to 10 s.", "r²SCAN relaxation (2 atoms, 6×6×6 k-mesh, 4 steps): 4 s on 4 vCPUs (Intel Xeon 6975P-C).", "r²SCANh relaxation (2 atoms, 5×5×5 k-mesh, 3 steps): 22 s on 16 vCPUs (Intel Xeon).", "r²SCAN single point with band energies, 3 runs (2 atoms, 6×6×6 k-mesh): from 1 s (bands at 45 k-points) to 1 s (bands at 8 k-points) on 4 vCPUs (Intel Xeon), summing to 3 s.", "r²SCANh single point with band energies (2 atoms, 7×7×7 k-mesh, bands at 2 k-points): 6 s on 16 vCPUs (Intel Xeon).", "Together these used 8.6 vCPU-minutes."]}}